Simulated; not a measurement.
{"formula": "Rb2Ni2TeO6", "space_group": "C2/m", "property": "relaxed structure and formation energy", "method": {"name": "r²SCAN+U (U = 2.4 eV on Ni)", "program": "dft", "known_error": "On oxides and halides with a U in our tests, it missed measured formation enthalpies by 0.03 eV per atom and volumes by 1% on average. Its competing phases and elements may have used any of our builds. Put on one zero, their energies agreed within 0.13 meV per atom in nine of ten, but about one magnetic run in fifty ended in another state."}, "notes": ["A learned potential took the relaxation's first steps, and DFT finished it. No distortion of lower symmetry was looked for, except any that an order of spins or orbitals brings, so the crystal may be unstable against one.", "The values with spin–orbit coupling rest on a further run, with no atom moved and the spins started along c. All the others leave it out.", "The hull is built from a list of measured and predicted phases of these elements, in the same method. Most of those were relaxed by a learned potential and then loosely by DFT, which in a few left the potential's cell as it was.", "The energies of the metals with a U, and of O₂, F₂ and Cl₂, each have a shift that is fitted to measured formation enthalpies.", "A label such as O1 counts that element's sites, in the structure's order.", "The formation energy is relative to bcc Rb, Ni's fitted energy, trigonal Te and O₂'s fitted energy.", "Our list of phases has no other structure of this formula, so none was compared.", "Its gap is called direct or indirect in the zone of the magnetic cell, which is twice as large as the crystal's primitive cell and folds its bands.", "In our tests on oxides of divalent Mn or Ni, the gap in r²SCAN with a U was mostly too narrow, by up to 1.8 eV.", "r²SCAN+U can choose the wrong magnetic order, or give one to a crystal that really has none."], "structure": {"cell": {"a": 5.337, "b": 9.223, "c": 6.821, "beta": 108.46}, "sites": [["Rb", "4g", 0, 0.171, 0], ["Ni", "4h", 0, 0.3336, 0.5], ["Te", "2c", 0, 0, 0.5], ["O", "4i", 0.2469, 0, 0.3416], ["O", "8j", 0.218, 0.1553, 0.6627]], "relaxed_in": "r²SCAN+U (U = 2.4 eV on Ni)", "before_relaxation": {"source": "a calculated one from the Alexandria database", "space_group": "C2/m", "cell": {"a": 5.408, "b": 9.312, "c": 6.872, "beta": 108.28}, "sites": [["Rb", "4g", 0, 0.1715, 0], ["Ni", "4h", 0, 0.3337, 0.5], ["Te", "2c", 0, 0, 0.5], ["O", "4i", 0.2476, 0, 0.3406], ["O", "8j", 0.2174, 0.1557, 0.6633]]}}, "values": {"formation_energy_eV_per_atom": -1.477, "energy_above_hull_meV_per_atom": 0, "band_gap_eV": 3.09, "gap_is_direct": false, "least_direct_gap_eV": 3.1, "density_g_per_cm3": 5.34, "volume_Å3_per_atom": 14.48, "magnetic_order": "antiferromagnetic", "kind_of_order_is_decided_in_this_method": true, "net_moment_μB_per_formula_unit": 0.0, "formation_energy_with_spin_orbit_eV_per_atom": -1.47, "band_gap_with_spin_orbit_eV": 3.09, "dimensions_of_bonding": 3, "is_polar": false, "nearest_neighbours_Å": {"Te–O": 1.95, "Ni–O": 2.1, "Rb–O": 2.78}, "neighbours": {"Rb": "6 O (2 at 2.78, 2 at 2.82 and 2 at 2.89 Å)", "Ni": "6 O (2 at 2.10, 2 at 2.12 and 2 at 2.14 Å) [NiO₆ octahedron, angles 78 to 98°]", "Te": "6 O at 1.95 Å [TeO₆ octahedron, angles 86 to 94°]", "O1": "1 Te at 1.95 Å, 2 Ni at 2.10 Å and 2 Rb at 2.78 Å", "O2": "1 Te at 1.95 Å, 2 Ni at 2.12 and 2.14 Å and 2 Rb at 2.82 and 2.89 Å"}, "shortest_distances_of_other_pairs_Å": {"Rb–Rb": 3.04, "Ni–Ni": 3.07, "Rb–Ni": 3.6}, "lowest_mixture_of_other_formulas": [{"formula": "Rb2TeO4", "space_group": "P4_122", "share_of_atoms": 0.636, "formation_energy_eV_per_atom": -1.602, "structure_is_by_analogy": true}, {"formula": "NiO", "space_group": "Fm-3m", "share_of_atoms": 0.364, "formation_energy_eV_per_atom": -1.234, "structure_is_from": "the Materials Project"}], "energy_above_that_mixture_meV_per_atom": -9}, "notes_on_the_results": {"notes": ["Through its 6 O, Ni shares edges with 3 Ni and 3 Te. Through its 6 O, Te shares edges with 6 Ni. That count leaves out Rb.", "The relaxed crystal is itself among the listed phases, one from Alexandria.", "Occupations of the d shells' natural orbitals, out of 1 for each spin, with U = 2.4 eV on Ni: Ni, majority 1.00 × 5 and minority 1.00 × 2, 0.99, 0.15, 0.14."]}, "run_times": {"relaxation_and_ground_state": ["The learned potential PET-OMat, first guess at the structure, which DFT may not use (11 atoms): 10 s on 4 vCPUs (AMD EPYC).", "r²SCAN+U single point, 18 runs: from 4 s (11 atoms, 45 k-points, light settings) to 46 s (11 atoms, 294 k-points, spin-polarised) on 4 vCPUs, summing to 4.9 min.", "r²SCAN+U single point, 3 runs (spin-polarised): from 4 s (22 atoms, 24 k-points, light settings) to 18 s (11 atoms, 245 k-points) on 16 vCPUs, summing to 36 s.", "r²SCAN+U relaxation (11 atoms, 63 k-points, spin-polarised, 5 steps): 19 s on 4 vCPUs (AMD EPYC).", "r²SCAN+U single point with band energies (22 atoms, 147 k-points, bands at 91 k-points, spin-polarised): 43 s on 16 vCPUs (AMD EPYC).", "r²SCAN+U single point with band energies, 2 runs (22 atoms, spin-polarised): 31 s (24 k-points, bands at 11 k-points) and 65 s (147 k-points, bands at 20 k-points) on 4 vCPUs (Intel Xeon).", "r²SCAN+U+SOC single point with band energies (22 atoms, 24 k-points, bands at 11 k-points): 2.0 min on 4 vCPUs (Intel Xeon 6975P-C).", "Together these used 57 vCPU-minutes."]}}